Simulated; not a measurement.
{"formula": "Y6TeO12", "space_group": "R-3", "property": "point defect", "of": {"defect": "Cl on O's site", "site": ["O", "18f", 0.0408, 0.185, 0.8888]}, "method": {"name": "HSE06 supercell at one k-point, with the atoms held where r²SCAN left them after a search in PBEsol, and corrected for its size", "program": "VASP 6.6.1, with our DFT code for the band gap and the permittivities, and pydefect 0.10.1 for the correction", "known_error": "Twenty donors' levels were 0.13 eV from measured ones on average, but the eight deeper than 0.1 eV were 0.3 off and the worst 1.2."}, "notes": ["Charges from +1 to −1 were calculated, in a supercell of 76 atoms whose images lie 9.8 Å apart. There, at one mean-value k-point, away from Γ, VASP relaxed twelve defect structures with PBEsol, and then, with r²SCAN, the best at each charge that the defect held. A relaxation stops, often at its first step in the second functional, once it is predicted to gain under 4 meV more in the first or 8 meV in the second, and that gain is counted. One that runs out of steps may have up to 50 meV left. The size correction (after Kumagai and Oba) uses a static permittivity of 13.5 to 14.3 by axis. Of two sites it is on the one that is lowest at a charge of +1, by 0.15 eV in PBEsol. Its other charges were started only there, and on another site its levels may differ.", "VASP then ran HSE06 on three of the defect's structures and on the perfect cell, with the atoms held. Those are the states that were stable in r²SCAN or might become so, and the hybrid hasn't tested any other charge. The valence-band top is the perfect cell's highest level, moved by r²SCAN's step from its k-point to the true top, and the gap of 4.7 eV is HSE06's by our DFT code. These values leave out spin–orbit coupling, which hardly changes the ground state's gap.", "Only the nearest neighbours are listed, so longer bonds may be left out.", "The remaining notes are on the crystal's structure and ground state.", "The gap in r²SCAN is typically 20 to 30% too narrow, by our tests."], "caution": "Some of these results are doubtful; see the notes after them.", "structure": {"cell": {"a": 9.784, "c": 9.333}, "sites": [["Y", "18f", 0.0415, 0.2532, 0.6441], ["Te", "3a", 0, 0, 0], ["O", "18f", 0.0318, 0.2241, 0.4011], ["O", "18f", 0.0408, 0.185, 0.8888]], "relaxed_in": "r²SCAN", "starting_structure": "a calculated one from the Materials Project"}, "values": {"host_band_gap_eV": 4.75, "stable_charges": [1, -1], "transition_levels": [{"charges": "+1/-1", "above_valence_band_eV": 3.0, "below_conduction_band_eV": 1.75}]}, "ground_state": {"method": "r²SCAN", "program": "our DFT code", "energy_above_hull_meV_per_atom": 0, "magnetic_order": "none"}, "notes_on_the_results": {"notes": ["As the Fermi level rises through the gap, the defect's charge goes from +1 to −1. (+1/−1) lies 3.00 eV above the valence-band top and 1.75 eV below the conduction-band bottom. It takes more than one electron at once (negative U), and there the charge 0 lies 0.28 eV higher.", "Counting from the valence-band top, the study from r²SCAN's energies, in the same gap, has (+1/−1) at 3.06 eV.", "At a charge of +1, it has 1 Te at 2.40 Å, 3 Y at 2.57 to 2.76 Å and 3 O at 2.79 to 2.90 Å, where O had 1 Te at 1.95 Å, 3 Y at 2.38 to 2.66 Å and 3 O at 2.65 to 2.90 Å. At a charge of −1, it has 3 Y at 2.53 to 2.74 Å, 1 Te at 2.58 Å and 7 O at 2.80 to 3.08 Å, where O had 1 Te at 1.95 Å, 3 Y at 2.38 to 2.66 Å and 6 O at 2.65 to 3.06 Å, and lies 0.3 Å off the site.", "At a charge of −1, HSE06 leaves a force of 0.7 eV/Å, net of any in the perfect cell, on an atom, so that state might gain up to some tenths of an eV by relaxing.", "HSE06 often makes so wide a gap too narrow, by a few tenths of an eV or, in the widest, by over 2 eV, so levels may lie further from one edge or both than is given, and one just inside the true gap may be missed."]}, "run_times": {"this_property": ["Our DFT code, r²SCAN single point (19 atoms, 54 k-points): 10 s on 4 vCPUs (AMD EPYC).", "Our DFT code, HSE06 single point with band energies (19 atoms, 3×3×3 k-mesh, bands at 1 k-point): 40 s on 16 vCPUs (AMD EPYC).", "Our DFT code, r²SCAN single point with band energies (19 atoms, 100 k-points, bands at 4 k-points): 16 s on 4 vCPUs (AMD EPYC).", "Our DFT code, r²SCAN DFPT Γ-point phonons, permittivity and Born charges with their ground state (19 atoms, 54 k-points, further k-points of its own for the field's response): 41 s on 16 vCPUs (AMD EPYC).", "pydefect, finite-size charge corrections, 13 runs: 2 to 5 s each on 4 vCPUs (AMD EPYC), summing to 41 s.", "Its runs, timed or not, include those on the perfect crystal, and the semilocal search for the defect's structures."]}}